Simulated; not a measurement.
{"formula": "CsLiSO3·2H2O", "space_group": "Cm", "property": "refractive index and optical absorption", "method": {"name": "r²SCAN by independent particles, moved to HSE06's gap, without excitons, local fields, phonons or spin–orbit coupling", "program": "dft", "known_error": "In our tests on 54 crystals with direct gaps over 1.2 eV, it missed the refractive index measured below the gap by 3% on average, while Abbe numbers were about a quarter too high, and absorption near the edge was often only half the measured."}, "notes": ["Coordinates of k are in the reciprocal axes of the conventional cell.", "The remaining notes are on the crystal's structure and ground state.", "The gap in r²SCAN is typically 20 to 30% too narrow, by our tests."], "values": {"refractive_index_at_long_wavelengths": 1.57, "electronic_permittivity": 2.46, "refractive_index_at_589_nm": 1.58, "refractive_index_at_589_nm_by_polarisation": {"at 37° from c": 1.56, "at 18° from a": 1.59, "along b": 1.6}, "birefringence_at_long_wavelengths": 0.031, "birefringence_at_589_nm": 0.033, "abbe_number": 55, "onset_of_direct_absorption_at_1_per_μm_eV": 6.39, "onset_above_band_gap_eV": 0.48, "onset_of_direct_absorption_at_10_per_μm_eV": 6.47, "direct_absorption_at_589_nm_per_μm": 0, "efficiency_of_an_ideal_solar_cell_0.5_μm_thick_by_direct_absorption_percent": 0.0}, "structure": {"cell": {"a": 11.914, "b": 5.655, "c": 4.766, "beta": 108.67}, "sites": [["Cs", "2a", 0, 0, 0], ["Li", "2a", 0.3216, 0, 0.3788], ["H", "2a", 0.5413, 0, 0.4515], ["H", "2a", 0.5417, 0, 0.7859], ["H", "4b", 0.2363, 0.1347, 0.7816], ["S", "2a", 0.7405, 0, 0.2804], ["O", "2a", 0.2247, 0, 0.6454], ["O", "2a", 0.4903, 0, 0.5781], ["O", "2a", 0.6044, 0, 0.1691], ["O", "4b", 0.2763, 0.2841, 0.1341]], "relaxed_in": "r²SCAN", "starting_structure": "a measured one from the Crystallography Open Database"}, "ground_state": {"method": "r²SCAN", "program": "dft", "energy_above_hull_meV_per_atom": 45, "magnetic_order": "none"}, "notes_on_the_results": {"notes": ["Every transition is moved up by 0.96 eV, which makes the least direct gap 6.39 eV, as in HSE06. The band gap in HSE06 is 5.90 eV, and without phonons nothing is absorbed between the two.", "The transition across r²SCAN's least direct gap, at the zone-boundary point k = (0.5, 0.5, 0), is weak: its Kane energy 2|p|²/m is 0.89 eV, as a mean over polarisations. The first transition at that point whose mean Kane energy is 1 eV or more lies 3.02 eV higher. But absorption is strong just above that gap, so the transition across the least direct gap doesn't describe the edge.", "The polarisations' onsets lie close together: their spread, from where one reaches 1 per μm to where all do, is 0.07 eV.", "Up to 13 eV, the mean ε₂, smoothed, has 5 peaks, of which the lowest in energy and the most prominent are 1.2 at 6.8 eV, 1.4 at 7.9 eV, 1.7 at 8.8 eV and 2.1 at 12.6 eV.", "The onsets share the error of HSE06's gap. In our tests on crystals other than halides to which it gave 4 to 6 eV, HSE06 missed 14 measured band gaps by 0.4 eV on average, nearly always too narrow, and 28 edges of absorption by as much, either way."]}, "run_times": {"this_property": ["HSE06 single point with band energies (12 atoms, 32 k-points, bands at 5 k-points): 14 s on 16 vCPUs (AMD EPYC).", "r²SCAN single point with independent-particle optics, 2 runs (12 atoms, 120 k-points): 15 s (1 k-point for the optics, 23 empty bands) and 4.8 min (35 empty bands) on 4 vCPUs (AMD EPYC).", "Together these used 24 vCPU-minutes."]}}